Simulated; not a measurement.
{"formula": "Sc4Ag", "space_group": "C2/m", "property": "orbital make-up of the electronic states", "method": {"name": "r²SCAN, with Löwdin's projections of the states", "program": "our DFT code", "known_error": "In our tests on 61 crystals, our DFT code and VASP agreed within 0.05 eV on a centre and 1 point on a share nine times in ten, but another choice of orbitals often changes a share by 10 to 60% of itself, and typically moves a centre by 0.1 eV, or by 0.3 for an early metal's d and 0.7 for a metal's p."}, "notes": ["Our DFT code projects the states on free atoms' orbitals, made orthogonal by Löwdin's method, and our own script averages over energy, so counts and shares are approximate.", "A shell's centre is the mean energy of the middle 80% of its filled states, over all its element's atoms, and its marks are the means around their 10% and 90% points. Its count includes its share of the bonds, so a formally empty shell has one too.", "Energies are from the Fermi level, and states are counted down to −12 eV, or −17 for Sc 3d. A shell may have gaps between its marks, so its centre is a mean and needn't be a level. Weight in a distant band can pull a mark far out, and the centre too.", "Densities of states are of both spins, and are converged to about 5%, except beside narrow peaks and in dips. Those at the Fermi level are averaged over about 0.1 eV, so beside a steep edge they take in its tail.", "The rest of the states lies in shells that aren't named, such as most elements' outer s, or in no orbital, as between the atoms. Most metals' empty p shells aren't projected on, so their neighbours' counts and shares take in part of that weight.", "The d shell of Sc is wide enough to take in part of the neighbours' states, so its weight in the filled states and at the Fermi level can be too high."], "caution": "The crystal's structure or ground state is in some doubt; see the notes after the results.", "structure": {"cell": {"a": 11.308, "b": 3.425, "c": 7.711, "beta": 129.24}, "sites": [["Sc", "4i", 0.2395, 0, 0.8215], ["Sc", "4i", 0.4338, 0, 0.6362], ["Ag", "2a", 0, 0, 0]], "relaxed_in": "r²SCAN", "starting_structure": "a calculated one from the Alexandria database"}, "values": {"filled_shells": {"Sc 3d": {"electrons_per_atom": 1.9, "centre_eV": -0.92, "lower_mark_eV": -3.0, "upper_mark_eV": -0.2}, "Ag 4d": {"electrons_per_atom": 9.7, "centre_eV": -5.45, "lower_mark_eV": -5.7, "upper_mark_eV": -5.2}}, "states_at_the_fermi_level_per_eV_per_atom": 1.06, "mean_states_per_eV_per_atom_in_ranges_from_the_fermi_level": {"−1.5 to 0 eV": 1.0, "−0.3 to 0 eV": 1.03, "0 to 0.3 eV": 1.2, "0 to 1.5 eV": 1.36}, "shares_at_the_fermi_level_percent": {"Sc 3d": 80, "Ag 4d": 2, "the rest": 18}, "states_at_the_fermi_level_per_eV_per_atom_of_its_element": {"Sc 3d": 1.05, "Ag 4d": 0.094}}, "ground_state": {"method": "r²SCAN", "program": "our DFT code", "energy_above_hull_meV_per_atom": 65, "magnetic_order": "ferromagnetic", "kind_of_order_is_decided_in_this_method": false}, "notes_on_the_results": {"notes": ["Within 1.5 eV of the Fermi level the density of states, per eV and atom and averaged over about 0.1 eV, is highest (1.67) at the upper end of that range. Within 1.5 eV of the Fermi level it is lowest (0.54) at the lower end of that range.", "The remaining notes are on the crystal's structure and ground state.", "The magnetic order is undecided, since a rougher run with opposed spins, which are slight within the atomic spheres, ended near or below parallel spins and wasn't followed up. DFT often gives a metal weak moments that the real one lacks, so this one's may not be real."]}, "run_times": {"this_property": ["Our DFT code, r²SCAN single point with density of states (5 atoms, 11×11×11 k-mesh, 21×21×21 k-mesh for the density of states, spin-polarised): 1.7 min on 16 vCPUs (AMD EPYC)."]}}